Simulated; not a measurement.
{"fragment": "C2H4", "formula": "C2H4", "covered_by": "Si*, 25 in the cell, or 15.8 a nm²", "face": "PtSi(011)", "about": "Part of a network of reactions for the thermal atomic layer deposition of PtSi on itself. The slab was cut from the crystal at rev-vdW-DF2's lattice (a = 5.657, b = 3.626, c = 5.967 Å), and is 8.2 Å thick, with its lowest 50% of atoms held and Si outermost. In rev-vdW-DF2 it had the lowest surface energy of 37 endings of 9 low-index faces that aren't polar, each in its smallest cell, at chemical potentials midway between those of the film's equilibria with its two neighbouring solids. In rev-vdW-DF2's tests of this slab with Cl, CO and an adatom, a finer k-mesh than the energies' moved an energy of adsorption by up to 0.02 eV (1.4%), and more held layers by 0.11 eV (9.7%), where the percentages are of those energies' mean size.", "method": "Plane-wave PAW DFT in our DFT code. rev-vdW-DF2 made the structures and vibrations, from starts that learned potentials proposed, and r²SCAN+rVV10, optB88-vdW and RPBE are single points on those structures. optB88-vdW is close kin to rev-vdW-DF2, so their agreement shows little. RPBE has no dispersion, so it binds large fragments too weakly, to the slab and to each other. A star marks what is adsorbed. Energies are electronic, with no zero-point energy unless they say so. PET-MAD ran with D3 dispersion. The slab is Pt48Si48, with its lowest 48 atoms held, in a cell of 1.58 nm² by 27.5 Å, with a dipole correction. Its k-mesh is 2×2 shifted for structures and 2×2 shifted for energies, which are extrapolated from a Gaussian smearing of 0.2 eV. Each energy had a search for lower electronic states. rev-vdW-DF2's also tested for a magnet, and the other methods have spin only where it found one. In a bond or a structure the slab's atoms are marked (s) and the layer's (l), and z is from the slab's highest atom under the layer alone. Atoms count as bonded within 1.22 times the sum of their covalent radii plus 0.1 Å, and hollows of different stacking aren't told apart. Wavenumbers are with the slab held still, so by the reduced mass the stretch of a bond to one of its atoms is too low, by up to about half where that atom is much the lighter. The layer is held still too, so the stretch of a heavy atom's bond to one of its light atoms can be several times too low. The layer serves as the surface. Its atoms stay near their places in the lowest arrangement found in which all touch the slab, and none of the slab's moves by over about 1.8 Å. Each energy is taken against that layer alone. Whatever the equation names is added to the whole layer. Whether such a layer would form, or last at a process's temperature, isn't tested here.", "the_layer_alone_in_rev-vdW-DF2": {"copies_by_their_bonds": {"Si to 1 Pt and 1 Si": 13, "Si to 1 Si": 7, "Si to 1 Pt and 2 Si": 2, "Si to 2 Pt and 1 Si": 2, "no bond to the slab": 1}, "contacts_of_bonding_length_between_copies": {"Si–Si": 39}, "it_rebuilds_the_face": "It moves atoms of the slab by up to about 0.8 Å."}, "known_errors": ["Against 9 binding energies of H, O and small molecules on Ru, Rh and Ir, derived from measurements, the mean absolute error was 0.33 eV (29% of the mean size) in rev-vdW-DF2, 0.49 (43%) in r²SCAN+rVV10, 0.33 (29%) in optB88-vdW and 0.29 (25%) in RPBE. In rev-vdW-DF2, all of them were too strong. RPBE's error is mostly that of NH₃ and two alkanes, which it binds too weakly or not at all. In rev-vdW-DF2, 7 differences between them of over 0.2 eV (0.61 on average) were 25% off, and 100% had the right sign. So rev-vdW-DF2 missed our pass mark (0.2 eV and 25%, with differences under 50% off and 85% right in sign). Trends between faces are barely tested. No measured case had a halogen, a precursor or a large ligand, or was on Mo or a compound.", "That check is of clean faces. Among spectators only two values were checked, water's binding among O on Ru and CO's barrier to burning among O on Rh (with 0.44 of a layer, against the measured 0.5), and the mean absolute error was 0.18 eV (20% of the mean size) in rev-vdW-DF2, 0.33 (37%) in r²SCAN+rVV10, 0.18 (21%) in optB88-vdW and 0.27 (30%) in RPBE. These are too few for a pass.", "A lower arrangement may exist. A fragment that is no step's reactant has seldom had such a start.", "Of 161 random states and tops on covered faces, a search twice as long from another seed found one lower by over 0.1 eV for 29 (18%), by 1.12 eV at most, and only a higher one for 25. It found one for 1 of the 2 that had none.", "In 14 random cases with no spin in the narrower cells, VASP's r²SCAN+rVV10 gave the saddles' heights over their two ends within 0.008 eV of this program's on average (1.0% of their mean size), and 0.04 eV at worst."], "search": "The learned potential PET-MAD relaxed 40 starts, and then 16 changes to the lowest. Another learned potential relaxed the lowest again, with more starts. DFT relaxed 4 of the proposed structures.", "reaction": "C2H4(g) → C2H4*", "its_energy_eV": {"covered": {"rev-vdW-DF2": -1.76, "r²SCAN+rVV10": -2.04, "optB88-vdW": -1.91, "RPBE": -1.12, "range": "0.92 eV, 54% of their mean size (0.28 eV without RPBE)", "signs": "agree"}, "clean": {"rev-vdW-DF2": -1.8, "r²SCAN+rVV10": -2.14, "optB88-vdW": -1.76, "RPBE": -1.32}}, "rise_from_the_clean_face_eV": {"rev-vdW-DF2": 0.04, "r²SCAN+rVV10": 0.1, "optB88-vdW": -0.15, "RPBE": 0.2, "range": "0.35 eV, 286% of their mean size (0.25 eV without RPBE)", "signs": "differ"}, "in_rev-vdW-DF2": {"bonded": "C to 1 Si (×2)", "bonded_on_the_clean_face": "C to 1 Si (×2)", "bonds_to_the_slab_Å": {"C1–Si(l)": [1.91], "C4–Si(l)": [1.92]}, "own_bonds_Å": {"C1–H2": 1.1, "C1–H3": 1.1, "C1–C4": 1.55, "C4–H5": 1.1, "C4–H6": 1.1}, "bader_charge_e": -1.23, "bader_charges_e": {"C1": -0.66, "H2": 0.01, "H3": 0.02, "C4": -0.64, "H5": 0.02, "H6": 0.01}, "work_function_eV": {"the_layer_alone": 4.58, "with_it": 4.33}, "structure_Å": "C1 0.00 0.00 3.59; H2 0.23 -1.07 3.45; H3 -0.71 0.06 4.44; C4 1.29 0.80 3.90; H5 1.87 0.29 4.68; H6 1.05 1.80 4.28; Si(l) -0.91 0.61 2.02; Si(l) 2.39 1.01 2.33"}, "doubts": ["Some of these results are doubtful; see the notes after them."], "notes_on_the_results": {"doubts": ["C2H4* moves an atom of the slab or the layer by 1.54 Å, so it doesn't simply lie on the face as that was cut."]}, "run_times": ["a search for a fragment's layers with the learned potential PET-MAD (124 atoms): 2,722 s on 16 vCPUs (AMD EPYC).", "anneals by molecular dynamics, and relaxations with a learned potential, and not DFT (121 atoms): 119 s on one shared H100.", "relaxations with a learned potential, and not DFT, 2 runs (121 to 127 atoms): 1 to 21 s each on one shared H100.", "rev-vdW-DF2 relaxation of a slab in our DFT code, 9 runs (121 to 127 atoms): 132 to 540 s each on 16 vCPUs (AMD EPYC, Intel Xeon).", "rev-vdW-DF2 single point on a slab in our DFT code, with a search for lower electronic states, 4 runs (121 to 127 atoms): 43 to 455 s each on 16 vCPUs (AMD EPYC, Intel Xeon).", "a search for a fragment's poses with the learned potential PET-MAD (127 atoms): 274 s on 16 vCPUs (Intel Xeon).", "r²SCAN+rVV10 single point on a slab in our DFT code, with a search for lower electronic states, 2 runs (121 to 127 atoms): 398 to 620 s each on 16 vCPUs (Intel Xeon).", "optB88-vdW single point on a slab in our DFT code, with a search for lower electronic states, 2 runs (121 to 127 atoms): 41 to 164 s each on 16 vCPUs (AMD EPYC, Intel Xeon).", "RPBE single point on a slab in our DFT code, with a search for lower electronic states, 2 runs (121 to 127 atoms): 39 to 62 s each on 16 vCPUs (Intel Xeon).", "rev-vdW-DF2 force constants of an adsorbate by finite differences in our DFT code (127 atoms): 2,751 s on 16 vCPUs (Intel Xeon)."]}